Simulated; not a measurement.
{"formula": "C30H24O4P2", "space_group": "P-1", "property": "effective masses", "method": {"name": "r²SCAN+rVV10 without spin–orbit coupling or phonons, as the bare bands' conductivity masses, averaged over each edge's carriers at 300 K", "program": "The DFT code and BoltzTraP2 26.3.1"}, "notes": ["A carrier's mass is the harmonic mean over directions.", "The distance to the next band is the least at one k-point, among the states within 0.1 eV of the edge.", "A density-of-states mass gives the effective density of states at 300 K, and can lie under the conductivity mass where a band isn't parabolic.", "Values are capped at 50 mₑ. A heavier mass is only rough, and the interpolation's noise can make it far too light.", "Coordinates of k are in the reciprocal axes of the conventional cell.", "The remaining notes are on the crystal's structure and ground state.", "In a crystal of molecules, the gap in r²SCAN+rVV10 was typically 35 to 45% narrower than by G₀W₀ in our tests."], "caution": "Some of these results are doubtful; see the notes after them.", "structure": {"cell": {"a": 7.357, "b": 8.512, "c": 9.647, "alpha": 90.73, "beta": 92.87, "gamma": 96.63}, "sites": [["C", "2i", 0.009, 0.3261, 0.3633], ["C", "2i", 0.0231, 0.1952, 0.5831], ["C", "2i", 0.0639, 0.7882, 0.5462], ["C", "2i", 0.0804, 0.3748, 0.9491], ["C", "2i", 0.1031, 0.6147, 0.0851], ["C", "2i", 0.1668, 0.4256, 0.403], ["C", "2i", 0.1843, 0.4878, 0.0338], ["C", "2i", 0.1825, 0.2945, 0.6229], ["C", "2i", 0.253, 0.4105, 0.5327], ["C", "2i", 0.3321, 0.9576, 0.8638], ["C", "2i", 0.3925, 0.0829, 0.7793], ["C", "2i", 0.4076, 0.8158, 0.8541], ["C", "2i", 0.3981, 0.0776, 0.3243], ["C", "2i", 0.4591, 0.2023, 0.2401], ["C", "2i", 0.4716, 0.9351, 0.3144], ["H", "2i", 0.0318, 0.8952, 0.347], ["H", "2i", 0.0587, 0.6617, 0.7379], ["H", "2i", 0.188, 0.8646, 0.5776], ["H", "2i", 0.183, 0.7047, 0.1504], ["H", "2i", 0.2234, 0.5149, 0.3331], ["H", "2i", 0.2281, 0.9716, 0.9373], ["H", "2i", 0.3275, 0.4791, 0.0592], ["H", "2i", 0.2945, 0.0926, 0.3981], ["H", "2i", 0.3628, 0.718, 0.9195], ["H", "2i", 0.3743, 0.4888, 0.5664], ["H", "2i", 0.4045, 0.3146, 0.2476], ["H", "2i", 0.4247, 0.8374, 0.3802], ["P", "2i", 0.3095, 0.2723, 0.7835], ["O", "2i", 0.1603, 0.2453, 0.9003], ["O", "2i", 0.4549, 0.4062, 0.8084]], "relaxed_in": "r²SCAN+rVV10", "starting_structure": "a measured one from the Crystallography Open Database"}, "values": {"electron_mass_mₑ": 15, "electron_masses_by_direction_mₑ": {"normal to the ab plane": 8.8, "at 18° from a": 14, "at 18° from the normal to the ac plane": 49}, "electron_density_of_states_mass_mₑ": 11, "effective_density_of_conduction_states_at_300_K_per_cm3": 8.6e+20, "conduction_bottom_at": "zone-boundary point k = (0, 0.5, −0.5)", "distance_to_the_next_conduction_band_eV": 0.03, "hole_mass_mₑ": 26, "hole_masses_by_direction_mₑ": {"along c": 10, "at 20° from b": "over 50", "at 20° from the normal to the bc plane": "over 50"}, "hole_density_of_states_mass_mₑ": 14, "effective_density_of_valence_states_at_300_K_per_cm3": 1.3e+21, "valence_top_at": "zone-boundary point k = (0.5, −0.5, 0)", "distance_to_the_next_valence_band_eV": 0.13}, "ground_state": {"method": "r²SCAN+rVV10", "program": "dft", "energy_above_hull_meV_per_atom": 178, "magnetic_order": "none"}, "notes_on_the_results": {"notes": ["Holes, whose edge lies at the zone-boundary point k = (0.5, −0.5, 0): 10.4 mₑ along c, 76 at 20° from b and 230 at 20° from the normal to the bc plane, with a harmonic mean of 26.3. Their density-of-states mass, with all bands and valleys, is 14.2 mₑ. At the edge's own wavevector, the next band lies 0.28 eV lower. Among the states within 0.1 eV of the edge, that vertical distance falls to about 0.13 eV.", "HSE06 puts the conduction bottom at zone-boundary point k = (0, 0, 0.5), so the electrons' masses may differ from these.", "HSE06 puts the valence top at zone-boundary point k = (0, 0.5, 0), so the holes' masses may differ from these."], "on_the_method": {"known_error": "We have no test on crystals of molecules or on bands as narrow as its electrons' and holes', whose masses depend strongly on the functional, and whose real carriers often hop as small polarons."}}, "run_times": {"this_property": ["r²SCAN+rVV10 single point with band energies, 5 runs (60 atoms, 20 k-points): from 5 s (bands at 1 k-point) to 36 s (bands at 320 k-points) on 16 vCPUs (AMD EPYC), summing to 1.9 min.", "BoltzTraP2, band interpolation and Boltzmann transport (60 atoms, 9 bands, 264 irreducible k-points): 4 s on 4 vCPUs (AMD EPYC).", "Together these used 31 vCPU-minutes."]}}